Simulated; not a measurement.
{"formula": "Tl2GeAs2Te6", "space_group": "P-3", "property": "relaxed structure and formation energy", "method": {"name": "r²SCAN+rVV10", "program": "our DFT code"}, "notes": ["A learned potential took the relaxation's first steps, and DFT finished it. No distortion of lower symmetry was looked for, except any that an order of spins or orbitals brings, so the crystal may be unstable against one.", "The values with spin–orbit coupling rest on a further run, with no atom moved. All the others leave it out. In our tests on six compounds, our DFT code and VASP differed by 0.01 eV per atom on average in the coupling's effect on the formation energy.", "The hull is built from a list of measured and predicted phases of these elements, in the same method. Most of those were relaxed by a learned potential and then loosely by DFT, which in a few left the potential's cell as it was.", "Without spin–orbit coupling, which lowers free atoms of Tl, Pb, Bi and Po, the cohesive energy is too high.", "Our list of phases has no other structure of this formula, so none was compared."], "caution": "Some of these results are doubtful; see the notes after them.", "values": {"formation_energy_eV_per_atom": -0.062, "energy_above_hull_meV_per_atom": 77, "cohesive_energy_eV_per_atom": 2.78, "band_gap_eV": 0.0, "states_at_fermi_level_per_eV_per_atom": 0.09, "unenhanced_sommerfeld_coefficient_mJ_per_K2_per_mol_of_atoms": 0.21, "density_g_per_cm3": 6.52, "volume_Å3_per_atom": 32.32, "magnetic_order": "none", "formation_energy_with_spin_orbit_eV_per_atom": -0.041, "band_gap_with_spin_orbit_eV": 0.0, "states_at_fermi_level_with_spin_orbit_per_eV_per_atom": 0.09, "dimensions_of_bonding": 3, "is_polar": false, "nearest_neighbours_Å": {"As–Te": 2.63, "Ge–Te": 2.79, "Tl–Te": 3.36}, "neighbours": {"Tl": "6 Te (3 at 3.36 and 3 at 3.59 Å) and 1 As at 3.38 Å", "Ge": "6 Te at 2.79 Å [GeTe₆ octahedron, angles 83 to 97°]", "As": "3 Te at 2.63 Å and 1 Tl at 3.38 Å", "Te": "1 As at 2.63 Å, 1 Ge at 2.79 Å (As–Te–Ge 105°) and 2 Tl at 3.36 and 3.59 Å"}, "lowest_mixture_of_other_formulas": [{"formula": "Tl2GeTe5", "space_group": "P4/mbm", "share_of_atoms": 0.727, "formation_energy_eV_per_atom": -0.189, "structure_is_from": "the Materials Project"}, {"formula": "As2Te3", "space_group": "C2/m", "share_of_atoms": 0.151, "formation_energy_eV_per_atom": -0.007, "structure_is_from": "the Materials Project"}, {"formula": "As", "share_of_atoms": 0.121}], "energy_above_that_mixture_meV_per_atom": 77}, "structure": {"cell": {"a": 7.407, "c": 7.481}, "sites": [["Tl", "2d", "1/3", "2/3", 0.3889], ["Ge", "1a", 0, 0, 0], ["As", "2d", "1/3", "2/3", 0.9371], ["Te", "6g", 0.0896, 0.323, 0.7604]], "relaxed_in": "r²SCAN+rVV10", "before_relaxation": {"source": "a guess, made by putting other elements into a structure that a learned potential had relaxed, and scaling its cell", "space_group": "P-3", "cell": {"a": 7.387, "c": 8.083}, "sites": [["Tl", "2d", "1/3", "2/3", 0.3955], ["Ge", "1a", 0, 0, 0], ["As", "2d", "1/3", "2/3", 0.9406], ["Te", "6g", 0.0876, 0.338, 0.7782]]}}, "notes_on_the_results": {"notes": ["The states at the Fermi level are averaged over about 0.1 eV. Its bands overlap so little that this average may be what gives it most of them, so they and the Sommerfeld coefficient are only rough.", "The formation energy is relative to hcp Tl, diamond Ge, grey As and trigonal Te.", "No moments survive from a start with parallel spins.", "Any gap is under 0.05 eV, as the valence and conduction bands touch or nearly do.", "With spin–orbit coupling any gap is at most 0.03 eV.", "Its bands, in r²SCAN+rVV10, touch or overlap only slightly, and that functional can close a real gap."], "on_the_method": {"known_error": "On compounds with a large volume per atom in our tests, it missed measured formation enthalpies by 0.06 eV per atom and volumes by 1.7% on average. Its competing phases and elements may have used any of our builds. Put on one zero, their energies agreed within 0.13 meV per atom in nine of ten, but about one magnetic run in fifty ended in another state."}}, "run_times": {"relaxation_and_ground_state": ["The learned potential PET-MAD, first guess at the structure, which DFT may not use (11 atoms): 19 s on 4 vCPUs (AMD EPYC).", "Our DFT code, r²SCAN+rVV10 single point, 2 runs (11 atoms): 14 s (4×4×4 k-mesh, light settings) and 22 s (3×3×3 k-mesh, spin-polarised) on 4 vCPUs (Intel Xeon).", "Our DFT code, r²SCAN+rVV10 single point (11 atoms, 4×4×4 k-mesh, spin-polarised, light settings): 4 s on 16 vCPUs (AMD EPYC).", "Our DFT code, r²SCAN+rVV10 relaxation, 2 runs (11 atoms, 5×5×5 k-mesh): 9 s (2 steps) and 23 s (8 steps) on 16 vCPUs (Intel Xeon).", "Our DFT code, r²SCAN+rVV10 single point with band energies, 3 runs (11 atoms, 81 k-points): from 9 s (bands at 30 k-points) to 13 s (bands at 88 k-points) on 16 vCPUs (Intel Xeon), summing to 34 s.", "Our DFT code, r²SCAN+rVV10 single point with density of states (11 atoms, 4×4×4 k-mesh, 8×8×8 k-mesh for the density of states): 22 s on 16 vCPUs (Intel Xeon).", "Our DFT code, r²SCAN+rVV10+SOC single point with density of states (11 atoms, 4×4×4 k-mesh, 8×8×8 k-mesh for the density of states): 3.4 min on 16 vCPUs (Intel Xeon).", "Our DFT code, r²SCAN+rVV10+SOC single point with band energies (11 atoms, 4×4×4 k-mesh, bands at 11 k-points): 19 s on 16 vCPUs (Intel Xeon).", "Together these used 87 vCPU-minutes."]}}